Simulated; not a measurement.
{"formula": "SrZnOTe", "space_group": "Pnma", "property": "elastic stiffness", "method": {"name": "r²SCAN, from the stresses under strains of about 1% with the atoms relaxed, at 0 K", "program": "dft", "known_error": "In our tests of r²SCAN on semiconductors and insulators without moments, the bulk modulus was typically 6% from the measured one (167 crystals), and the shear modulus 4%, mostly too high (57)."}, "notes": ["The constants are the independent ones, in Voigt's notation, with x along a and y in the plane of a and b.", "The first three moduli are a polycrystal's, as Hill's means of Reuss's and Voigt's bounds, and they give the sound speeds and the Debye temperature. The hydrostatic bulk modulus is a single crystal's, in the limit of zero pressure. The minimum conductivity is Cahill's estimate of what vibrations alone would carry in the same solid fully disordered, at high temperature, and isn't the crystal's.", "An elastically stable crystal can still have unstable vibrations.", "The values leave out spin–orbit coupling.", "The remaining notes are on the crystal's structure and ground state.", "The gap of an oxide of Zn, Cd, In or tetravalent Sn in r²SCAN is often half the real one.", "With spin–orbit coupling a gap in r²SCAN is usually too narrow, so it needn't be nearer the real one than the gap without."], "caution": "The crystal's structure or ground state is in some doubt; see the notes after the results.", "values": {"bulk_modulus_GPa": 51.8, "shear_modulus_GPa": 23.9, "young_modulus_GPa": 62.2, "poisson_ratio": 0.3, "elastically_stable": true, "elastic_constants_GPa": {"C11": 143, "C12": 20.2, "C13": 27.6, "C22": 95.0, "C23": 44.6, "C33": 59.8, "C44": 28.1, "C55": 19.3, "C66": 17.0}, "density_g_per_cm3": 5.19, "hydrostatic_bulk_modulus_GPa": 50.0, "bulk_modulus_bounds_GPa": [50.0, 53.6], "shear_modulus_bounds_GPa": [21.3, 26.6], "universal_anisotropy_index": 1.3, "bulk_over_shear_modulus": 2.17, "young_moduli_along_x_y_z_GPa": [130, 61.7, 36.5], "linear_compressibilities_along_x_y_z_per_TPa": [4.15, 4.14, 11.7], "longitudinal_sound_speed_km_per_s": 4.02, "transverse_sound_speed_km_per_s": 2.15, "mean_sound_speed_km_per_s": 2.4, "debye_temperature_K": 248, "minimum_lattice_thermal_conductivity_W_per_m_K": 0.56}, "structure": {"cell": {"a": 6.432, "b": 4.286, "c": 13.772}, "sites": [["Sr", "4c", 0.2323, 0.25, 0.1108], ["Zn", "4c", 0.1388, 0.25, 0.802], ["O", "4c", 0.3312, 0.25, 0.6924], ["Te", "4c", 0.2353, 0.25, 0.4075]], "relaxed_in": "r²SCAN", "starting_structure": "a calculated one from the Open Quantum Materials Database"}, "ground_state": {"method": "r²SCAN", "program": "dft", "energy_above_hull_meV_per_atom": 47, "magnetic_order": "none"}, "notes_on_the_results": {"notes": ["The remaining notes are on the crystal's structure and ground state.", "Another structure of this formula, one from OQMD in space group P6_3mc, lies 34 meV per atom below the crystal."]}, "run_times": {"this_property": ["r²SCAN relaxation in a fixed cell for the elastic constants, 7 runs (16 atoms, 60 k-points): from 7 s (4 steps) to 40 s (5 steps) on 16 vCPUs, summing to 3.1 min."]}}